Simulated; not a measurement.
{"formula": "Au2HfAl", "space_group": "Fm-3m", "property": "relaxed structure and ground state", "method": {"name": "PBEsol", "program": "VASP 6.6.1", "in_general": "The crystal is relaxed with density functional theory in VASP, a plane-wave PAW code, using PBEsol, a GGA functional, with spin. DFT starts from a learned potential's guess (PET-MAD or PET-OMat) where that lies near the starting structure, and from the starting structure too where the guess goes far. A few collinear magnetic orders are tried wherever a moment survives, and the relaxation keeps the starting symmetry unless such an order lowers it. All this is at 0 K, for perfectly ordered crystals, without zero-point energy, spin–orbit coupling, a Hubbard U or long-range dispersion forces. VASP gives the energies, forces and stresses, and our own optimiser moves the atoms and the cell, with the stress corrected for the finite cutoff."}, "values": {"volume_Å3_per_atom": 17.46, "density_g_per_cm3": 14.26, "formation_energy_eV_per_atom": -0.543, "band_gap_eV": 0.0, "magnetic_order": "none"}, "structure": {"cell": {"a": 6.537}, "sites": [["Au", "8c", 0.25, 0.25, 0.25], ["Hf", "4a", 0, 0, 0], ["Al", "4b", 0.5, 0.5, 0.5]], "relaxed_in": "PBEsol", "starting_structure": "a calculated one from the Materials Project", "before_relaxation": {"space_group": "Fm-3m", "cell": {"a": 6.624}, "sites": [["Au", "8c", 0.25, 0.25, 0.25], ["Hf", "4a", 0, 0, 0], ["Al", "4b", 0.5, 0.5, 0.5]]}}, "notes_on_the_results": {"notes": ["Relaxed Au₂HfAl: space group Fm-3m, 4 atoms in the primitive cell, 17.46 Å³ per atom, 14.26 g/cm³", "Neighbours: Au has 4 Al at 2.83 Å, 4 Hf at 2.83 Å and 6 Au at 3.27 Å. Hf has 8 Au at 2.83 Å and 6 Al at 3.27 Å. Al has 8 Au at 2.83 Å and 6 Hf at 3.27 Å.", "Formation energy: −0.543 eV per atom, from fcc Au (space group Fm-3m), hcp Hf (space group P6_3/mmc) and fcc Al (space group Fm-3m).", "Magnetism: no moments. No lower state came from starting with parallel spins.", "Band gap (PBEsol): none, so it is a metal. The density of states at the Fermi level, averaged over about 0.1 eV, is 0.29 per eV per atom."]}, "run_times": {"this_calculation": ["VASP, PBEsol single point, 3 runs (4 atoms, light settings): from 14 s (7×7×7 k-mesh) to 30 s (7×7×7 k-mesh, spin-polarised) on 16 vCPUs (AMD EPYC), summing to 63 s.", "The learned potential PET-OMat, finite-difference Hessian to precondition DFT's relaxation, 2 runs (4 atoms): 12 to 16 s each on 4 vCPUs (AMD EPYC).", "VASP, PBEsol relaxation, 2 runs (4 atoms, 3 steps): 39 s (7×7×7 k-mesh) and 70 s (12×12×12 k-mesh) on 16 vCPUs (AMD EPYC).", "VASP, PBEsol single point with band energies (4 atoms, 9×9×9 k-mesh, bands at 72 k-points): 17 s on 16 vCPUs (Intel Xeon).", "Together these used 52 vCPU-minutes."]}}